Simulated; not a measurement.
{"formula": "BaPd2SnBi", "space_group": "P2_1/m", "property": "surface energy and work function", "of": {"face": "(0 0 1)", "terminations": ["Pd, with 2 Bi at 1.47 Å beneath it as cut", "Ba, with Sn at 1.48 Å beneath it as cut"]}, "method": {"name": "r²SCAN+rVV10 on a slab", "program": "dft", "known_error": "In our r²SCAN tests, work functions were 0.2 eV too low on average and up to 0.7 (37 faces of 16 crystals), and five elements' mean surface energies within 21% of measurement; compounds' are untested."}, "notes": ["The surface stress is rough: in our test on one face of a metal, it went from 0.8 to 1.9 N/m with the mesh and the thickness.", "The cut breaks 16.8 Ba–Bi (3.61 to 3.69 Å), 16.8 Ba–Pd (3.63 to 3.70 Å) and 4.2 Pd–Sn (2.70 Å) bonds per nm², for the two new faces together.", "The slab's two sides differ, so its energy and stress are their means, and any pair of numbers is in the order of the terminations.", "The slab is bare and stoichiometric. A learned potential (PET-OMat) chose its cut and starting positions, from which r²SCAN+rVV10 relaxed it, with its middle held. A reconstruction may have been missed, and no other thickness was tried.", "The values leave out spin–orbit coupling."], "structure": {"cell": {"a": 4.945, "b": 4.829, "c": 10.521, "beta": 92.65}, "sites": [["Ba", "2e", 0.2349, 0.25, 0.2438], ["Pd", "2e", 0.2651, 0.25, 0.6399], ["Pd", "2e", 0.8138, 0.25, 0.0019], ["Sn", "2e", 0.2989, 0.25, 0.8972], ["Bi", "2e", 0.7525, 0.25, 0.5005]], "relaxed_in": "r²SCAN+rVV10", "starting_structure": "a calculated one from the Open Quantum Materials Database", "slab": {"atoms": 10, "thickness_A": 10.5, "surface_cell": {"a": 4.83, "b": 4.95, "gamma": 90.0}}}, "values": {"mean_surface_energy_J_per_m2": 1.04, "work_function_eV": [4.53, 1.85], "mean_tensile_surface_stress_averaged_over_directions_N_per_m": 0.1, "outer_atoms_move_out_from_slab_middle_A": [{"Pd": -0.3}, {"Ba": -0.18}]}, "ground_state": {"method": "r²SCAN+rVV10", "program": "dft", "energy_above_hull_meV_per_atom": 33, "magnetic_order": "none"}, "notes_on_the_results": {"notes": ["Another cut of this face gives 0.99 J/m², as the mean of its two sides.", "Another cut of this face gives 1.04 J/m²."]}, "run_times": {"this_property": ["The learned potential PET-OMat, first guess at the structure, which DFT may not use (10 atoms): 27 s on 4 vCPUs (AMD EPYC).", "The learned potential PET-OMat, screening and relaxations of candidate slabs, 3 runs (at most 112 atoms): from 35 s (1 face) to 5.1 min (15 faces) on 16 vCPUs, summing to 6.4 min.", "r²SCAN+rVV10 relaxation in a fixed cell, 6 runs (cell with vacuum): from 17 s (10 atoms, 64 k-points, 4 steps) to 73 s (30 atoms, 32 k-points, 6 steps) on 16 vCPUs, summing to 4.5 min.", "r²SCAN+rVV10 single point, 11 runs: from 17 s (10 atoms, 924 k-points) to 2.1 min (20 atoms, 504 k-points) on 16 vCPUs, summing to 8.3 min.", "Together these used 5.1 vCPU-hours.", "These runs were for 6 cuts of its faces together."]}}